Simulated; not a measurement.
{"formula": "TiRhSb", "space_group": "F-43m", "property": "infrared spectrum", "method": {"name": "r²SCAN, from the harmonic vibrations at Γ and the Born charges", "program": "dft", "known_error": "In our tests of r²SCAN on 200 measured infrared and Raman lines of 41 crystals, half of the frequencies were within 1.6% and nine in ten within 7%, soft ones worst, but no intensity was compared with a measurement."}, "notes": ["By symmetry, the optical modes are 2T2, seen in both Raman and infrared spectra.", "The values leave out spin–orbit coupling."], "caution": "The crystal's structure or ground state is in some doubt; see the notes after the results.", "structure": {"cell": {"a": 6.105}, "sites": [["Ti", "4a", 0, 0, 0], ["Rh", "4c", 0.25, 0.25, 0.25], ["Sb", "4b", 0.5, 0.5, 0.5]], "relaxed_in": "r²SCAN", "starting_structure": "a calculated one from the Materials Cloud three-dimensional crystals database, as copied in the data set Massive Atomic Diversity"}, "values": {"infrared_active_lines": 2, "strongest_line_cm-1": 230, "its_intensity_km_per_mol": 1391, "total_intensity_km_per_mol": 1481, "highest_polar_longitudinal_frequency_cm-1": 279, "lines": [{"frequency_cm-1": 207, "symmetry": "T2", "relative_intensity": 7, "raman_active": true, "kinetic_energy": "Sb 55%, Rh 25%, Ti 21%", "motion": "stretches Rh–Sb"}, {"frequency_cm-1": 230, "symmetry": "T2", "relative_intensity": 100, "raman_active": true, "kinetic_energy": "Ti 62%, Rh 38%"}]}, "ground_state": {"method": "r²SCAN", "program": "dft", "energy_above_hull_meV_per_atom": 0, "magnetic_order": "none"}, "notes_on_the_results": {"notes": ["The Born charges, as means over directions and each element's atoms, are 3.20 for Ti, −5.18 for Rh and 1.99 for Sb. A flat surface's strongest phonon polariton, at which the permittivity is −1, lies at 276 cm⁻¹.", "The lines are at their harmonic, transverse frequencies. Stability away from Γ wasn't calculated. Intensities are areas, averaged over directions and for a mole of the formula as it's written. A relative one has the largest as 100. Only the main shares of the kinetic energy are given. A line with no motion named may still stretch bonds.", "The remaining notes are on the crystal's structure and ground state.", "Without spin–orbit coupling, a narrow gap in r²SCAN of a compound of Sb, Te, Hg or Tl can be too wide as well as too narrow."]}, "run_times": {"this_property": ["r²SCAN DFPT Γ-point phonons, permittivity and Born charges with their ground state (3 atoms, 7×7×7 k-mesh, 8×8×8 k-mesh for the field's response in a reduced basis): 67 s on 4 vCPUs (AMD EPYC)."]}}